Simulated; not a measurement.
{"material": "amorphous SiO₂/largely crystalline HfO₂ with an oxide layer of 75% Ti and 25% Ga", "family": "dipole layers between amorphous silica and largely crystalline hafnia", "design": {"dopant": "Ga", "codopant": "Ti", "share": 75}, "added_cations_1e14_per_cm2": {"Ga": 1.81, "Ti": 5.44}, "method": "Learned potentials made this structure. NEP89 quenched the two films, and PET-MAD relaxed them, and then, with every mass set to 25 u, melted the middle of the stack at 5000 K, held it at 3200 K for 4.5 ps, cooled it to 1400 K in 9 ps and then to 100 K, and relaxed it. r²SCAN at 500 eV (PAW, Γ point, dipole correction) then relaxed it for up to 12 steps, towards 0.12 eV/Å. Atoms tagged 0 stayed where the potentials put them, and those tagged 2 moved as one body. The undoped stacks' and crystalline oxides' values were calculated beforehand in the DFT code, with the same PAW files. A threshold shift is the vacuum step of a blank, which is the same stack with a layer of HfO₂, less this stack's.", "check_against_measurements": "This method missed its check: for six elements, differences between mean shifts were 0.32 V off, where 0.25 was allowed and predicting no change gives 0.44. That supports a large change's direction, and not its size. The other quantities are unchecked. No measured shift was compared for Ga. Measured with Ti alone, in other stacks: about +0.25 V for 1 nm of its oxide (Maeng et al., Applied Physics Letters 96, 082905, 2010).", "limits": "There is no silicon channel, gate metal or fixed charge, and the layer was put at the interface by hand. The potentials have no explicit long-range electrostatics. PET-MAD's energies favour large dipoles more than r²SCAN's do, so it probably exaggerates differences between layers. The slab's free faces can set its gap. The melt's height is fixed by an assumed volume for each oxide, which the added thickness mostly repeats.", "note": "This is one small glass. Its step scatters from glass to glass by 0.6 to 1.2 V, depending on the layer, so only the mean of many is a prediction. A state's shares are as the DFT code divides it among the atoms, and another division would give other shares.", "zero_of_the_shifts": "The blank only adds HfO₂ to HfO₂, which should shift nothing, yet its vacuum step lies 0.26 ± 0.05 V from that of the stack with no layer, for an unknown cause. So the zero of these shifts is unsure by about that much, and those from the blank were mostly more negative than the measured ones.", "threshold_shift_of_all_cells_V": {"mean": 0.003, "standard_error": 0.065, "cells": 126, "mean_from_the_stack_with_no_layer": 0.259}, "r2SCAN": {"vacuum_step_hafnia_less_silica_eV": -1.06, "slab_gap_eV": 2.895, "highest_filled_state_shares": {"Si": 0.0, "O": 0.95, "Hf": 0.05, "Ti": 0.0, "Ga": 0.0}, "lowest_empty_state_shares": {"Si": 0.02, "O": 0.19, "Hf": 0.0, "Ti": 0.79, "Ga": 0.0}, "threshold_shift_V": -0.466, "largest_force_left_eV_per_angstrom": 0.114, "dopants": {"Ga": {"effective_coordination_number": 4.46, "oxygen_bond_angstrom": 1.901, "share_of_its_oxygens_on_Si": 0.25, "share_of_its_oxygens_on_Hf": 0.62}, "Ti": {"effective_coordination_number": 4.18, "oxygen_bond_angstrom": 1.871, "share_of_its_oxygens_on_Si": 0.38, "share_of_its_oxygens_on_Hf": 0.43}}, "Si_O_Si_bridges": 42, "oxygens_on_one_Si": 12, "O_O_bonds": 0}, "structure_from_the_learned_potentials": {"cell_angstrom": [10.5, 10.5, 29.0], "elements": "Si Si O O Si O Si O Si Si O O O O O O Si O O Si O O Si O O O O O Si O O O O Si O O Si Si O O Si O Si Si O O Si Si O O O O O O Si O O O O O O O Si O O Si O Si Si O O Si O O O Hf Hf O Hf Hf O Hf Hf O O O O O O Hf O O O O O O O O O Hf Hf O O O Hf Hf O O O Hf O O O O Hf O Hf O O Hf Hf O Hf Hf Hf Hf O O O O O Hf O Hf O O O O O Hf O O O Hf O Ti Ti O O O O O O Ti O Ga Ga Ti O O O O Ti O Ti O O", "tags": "10101111000111100010000110110000000110011110001110101001110001100001000111221222111212212211122122212112111212222121112212112121112222112121112211111111111111111111111", "positions_angstrom": [[9.831, 4.268, 13.618], [3.743, 7.962, 6.279], [3.053, 6.195, 14.359], [6.683, 7.696, 8.174], [9.593, 7.179, 13.842], [1.206, 7.718, 9.675], [8.001, 9.455, 11.188], [2.704, 5.594, 9.322], [7.82, 4.75, 7.332], [2.595, 2.684, 7.608], [5.491, 1.182, 6.445], [2.72, 8.648, 13.695], [6.651, 5.437, 12.095], [8.502, 0.302, 11.978], [6.846, 9.79, 10.057], [7.615, 5.301, 8.85], [2.109, 6.927, 8.588], [10.08, 1.79, 8.445], [5.901, 7.064, 10.382], [6.416, 6.373, 9.058], [4.412, 10.348, 8.407], [3.906, 3.559, 7.928], [4.159, 0.345, 6.871], [5.974, 5.764, 16.12], [4.83, 7.26, 12.668], [9.396, 4.462, 7.168], [6.102, 0.66, 13.814], [4.943, 0.584, 11.112], [6.806, 7.455, 6.562], [1.114, 6.364, 7.456], [6.284, 1.548, 8.942], [2.072, 2.208, 9.044], [2.573, 7.153, 5.427], [4.028, 4.717, 9.048], [5.128, 5.672, 8.396], [6.104, 2.696, 12.166], [10.497, 8.78, 9.403], [6.64, 1.864, 7.376], [7.368, 5.939, 6.306], [0.509, 7.036, 14.721], [3.88, 7.548, 13.948], [3.8, 0.401, 15.532], [1.562, 5.781, 14.949], [9.496, 8.738, 6.634], [3.752, 9.564, 5.979], [1.523, 3.654, 6.935], [5.196, 1.362, 12.543], [0.783, 1.241, 9.4], [4.631, 4.313, 10.628], [0.493, 5.216, 5.239], [7.35, 8.229, 12.132], [6.892, 3.44, 7.099], [0.479, 1.288, 10.966], [9.544, 8.254, 8.195], [1.056, 6.641, 5.864], [9.489, 5.768, 13.018], [9.398, 8.886, 10.573], [0.843, 10.139, 9.08], [3.296, 7.754, 7.843], [2.926, 1.389, 6.718], [8.011, 1.134, 6.979], [2.812, 7.6, 18.105], [5.52, 4.235, 12.042], [10.473, 7.84, 5.682], [5.292, 7.533, 5.946], [9.605, 1.288, 6.951], [10.063, 10.273, 6.569], [5.577, 0.252, 9.62], [0.107, 3.94, 6.231], [7.954, 8.522, 6.092], [10.096, 2.412, 5.842], [6.249, 7.03, 11.929], [2.69, 0.497, 18.159], [8.293, 5.892, 19.716], [1.793, 4.016, 21.944], [8.512, 0.515, 23.326], [6.754, 2.396, 18.116], [4.511, 7.52, 21.751], [3.266, 0.517, 23.336], [5.926, 2.266, 22.225], [8.305, 9.32, 19.182], [1.654, 9.219, 18.448], [1.619, 2.31, 18.427], [9.763, 4.019, 21.74], [0.344, 2.184, 20.085], [9.762, 0.518, 21.744], [4.562, 2.27, 23.702], [5.613, 9.316, 20.101], [4.511, 0.521, 21.748], [0.679, 5.767, 22.226], [9.373, 0.953, 14.456], [0.658, 9.66, 15.899], [8.279, 2.083, 19.521], [9.76, 7.518, 21.741], [1.792, 7.519, 21.946], [3.485, 3.23, 15.533], [9.81, 2.27, 23.7], [7.37, 9.268, 23.75], [7.369, 5.763, 23.755], [7.727, 2.05, 14.863], [5.926, 9.267, 22.228], [4.985, 4.379, 13.613], [5.624, 5.736, 20.064], [2.119, 2.267, 23.761], [9.462, 7.522, 19.578], [9.444, 0.495, 19.71], [5.74, 0.543, 18.147], [2.12, 9.268, 23.76], [3.081, 2.221, 19.944], [3.264, 7.517, 23.337], [7.041, 0.517, 21.934], [4.512, 4.024, 21.75], [1.791, 0.517, 21.947], [3.076, 9.28, 19.934], [0.679, 2.267, 22.229], [5.641, 2.328, 20.016], [6.724, 5.694, 18.316], [5.681, 7.626, 18.186], [9.811, 9.263, 23.7], [8.515, 7.513, 23.327], [9.386, 4.04, 19.573], [7.368, 2.264, 23.749], [4.239, 0.533, 19.63], [4.231, 7.553, 19.635], [0.678, 9.266, 22.229], [1.625, 5.765, 18.415], [7.042, 4.017, 21.935], [3.115, 5.806, 19.869], [5.412, 4.018, 18.053], [0.066, 0.512, 18.056], [7.038, 7.515, 21.942], [3.264, 4.017, 23.336], [9.81, 5.764, 23.697], [8.514, 4.014, 23.325], [0.305, 5.776, 20.092], [8.639, 3.784, 14.624], [4.561, 5.768, 23.712], [2.741, 3.955, 18.228], [2.118, 5.768, 23.756], [4.172, 3.994, 19.675], [0.333, 9.293, 20.086], [7.952, 4.072, 18.07], [4.563, 9.27, 23.706], [5.924, 5.765, 22.233], [3.758, 1.73, 13.185], [5.027, 4.207, 15.419], [10.275, 0.799, 16.158], [7.99, 7.076, 17.348], [1.185, 1.899, 16.123], [8.327, 1.528, 16.685], [4.977, 8.174, 14.999], [6.747, 9.369, 16.342], [0.302, 7.539, 18.168], [6.938, 7.441, 15.959], [9.902, 2.995, 12.606], [6.576, 9.324, 18.361], [5.362, 10.002, 15.242], [10.09, 1.177, 12.533], [0.842, 4.491, 14.236], [1.749, 5.581, 16.477], [6.156, 2.817, 15.888], [10.068, 8.609, 13.196], [2.841, 1.684, 14.812], [1.182, 0.496, 13.541], [1.051, 9.258, 14.125], [0.26, 3.975, 18.209], [8.194, 7.341, 14.643]]}, "structure_after_r2SCAN": {"cell_angstrom": [10.5, 10.5, 29.0], "elements": "Si Si O O Si O Si O Si Si O O O O O O Si O O Si O O Si O O O O O Si O O O O Si O O Si Si O O Si O Si Si O O Si Si O O O O O O Si O O O O O O O Si O O Si O Si Si O O Si O O O Hf Hf O Hf Hf O Hf Hf O O O O O O Hf O O O O O O O O O Hf Hf O O O Hf Hf O O O Hf O O O O Hf O Hf O O Hf Hf O Hf Hf Hf Hf O O O O O Hf O Hf O O O O O Hf O O O Hf O Ti Ti O O O O O O Ti O Ga Ga Ti O O O O Ti O Ti O O", "tags": "10101111000111100010000110110000000110011110001110101001110001100001000111221222111212212211122122212112111212222121112212112121112222112121112211111111111111111111111", "positions_angstrom": [[9.3, 4.538, 13.29], [3.743, 7.962, 6.279], [2.574, 6.395, 14.03], [6.683, 7.696, 8.174], [9.086, 7.432, 13.654], [1.181, 7.722, 9.668], [7.847, 9.458, 11.097], [2.705, 5.602, 9.317], [7.82, 4.75, 7.332], [2.595, 2.684, 7.608], [5.491, 1.182, 6.445], [2.254, 8.842, 13.378], [6.305, 5.565, 12.295], [8.264, 0.439, 11.644], [6.665, 9.716, 9.993], [7.615, 5.301, 8.85], [2.109, 6.927, 8.588], [10.08, 1.79, 8.445], [5.86, 7.027, 10.369], [6.416, 6.373, 9.058], [4.412, 10.348, 8.407], [3.906, 3.559, 7.928], [4.159, 0.345, 6.871], [5.397, 5.967, 15.824], [4.494, 7.491, 12.468], [9.396, 4.462, 7.168], [5.633, 0.713, 13.722], [4.824, 0.726, 11.022], [6.806, 7.455, 6.562], [1.114, 6.364, 7.456], [6.284, 1.548, 8.942], [2.072, 2.208, 9.044], [2.573, 7.153, 5.427], [4.028, 4.717, 9.048], [5.128, 5.672, 8.396], [5.849, 2.824, 12.382], [10.446, 8.772, 9.443], [6.64, 1.864, 7.376], [7.368, 5.939, 6.306], [0.076, 7.265, 14.4], [3.419, 7.75, 13.672], [3.159, 0.519, 15.242], [1.083, 5.962, 14.573], [9.496, 8.738, 6.634], [3.752, 9.564, 5.979], [1.523, 3.654, 6.935], [4.84, 1.47, 12.468], [0.756, 1.291, 9.446], [4.544, 4.295, 10.609], [0.493, 5.216, 5.239], [7.135, 8.319, 12.119], [6.892, 3.44, 7.099], [0.378, 1.521, 10.975], [9.544, 8.254, 8.195], [1.056, 6.641, 5.864], [8.973, 6.072, 12.75], [9.255, 8.831, 10.546], [0.772, 10.167, 9.24], [3.296, 7.754, 7.843], [2.926, 1.389, 6.718], [8.011, 1.134, 6.979], [1.921, 7.794, 17.664], [5.206, 4.354, 12.118], [10.473, 7.84, 5.682], [5.292, 7.533, 5.946], [9.605, 1.288, 6.951], [10.063, 10.273, 6.569], [5.509, 0.287, 9.595], [0.107, 3.94, 6.231], [7.954, 8.522, 6.092], [10.096, 2.412, 5.842], [5.988, 7.14, 11.936], [1.806, 0.675, 17.759], [7.334, 5.999, 19.449], [0.767, 4.18, 21.538], [7.486, 0.679, 22.92], [5.848, 2.549, 17.75], [3.485, 7.684, 21.344], [2.24, 0.681, 22.929], [4.9, 2.43, 21.819], [7.363, 9.489, 18.903], [0.72, 9.379, 18.001], [0.702, 2.471, 18.065], [8.737, 4.183, 21.334], [-0.642, 2.378, 19.681], [8.736, 0.682, 21.338], [3.536, 2.434, 23.296], [4.632, 9.501, 19.705], [3.485, 0.684, 21.342], [-0.347, 5.931, 21.82], [8.766, 1.228, 14.088], [0.113, 9.798, 15.72], [7.324, 2.193, 19.116], [8.734, 7.682, 21.335], [0.766, 7.683, 21.54], [2.791, 3.341, 15.24], [8.784, 2.433, 23.294], [6.344, 9.432, 23.344], [6.343, 5.927, 23.349], [7.147, 2.378, 14.525], [4.9, 9.431, 21.822], [4.37, 4.522, 13.494], [4.625, 5.861, 19.666], [1.093, 2.431, 23.355], [8.511, 7.642, 19.132], [8.522, 0.633, 19.312], [4.837, 0.685, 17.708], [1.094, 9.432, 23.354], [2.128, 2.377, 19.587], [2.238, 7.681, 22.931], [6.015, 0.681, 21.528], [3.486, 4.188, 21.344], [0.765, 0.681, 21.541], [2.118, 9.449, 19.522], [-0.347, 2.43, 21.823], [4.678, 2.526, 19.556], [5.836, 5.865, 18.026], [4.805, 7.776, 17.846], [8.785, 9.427, 23.294], [7.489, 7.677, 22.921], [8.48, 4.188, 19.181], [6.342, 2.428, 23.343], [3.272, 0.693, 19.212], [3.26, 7.727, 19.216], [-0.348, 9.43, 21.823], [0.703, 5.924, 17.989], [6.016, 4.181, 21.529], [2.137, 5.984, 19.446], [4.466, 4.222, 17.551], [-0.797, 0.661, 17.686], [6.012, 7.679, 21.536], [2.238, 4.181, 22.93], [8.784, 5.928, 23.291], [7.488, 4.178, 22.919], [-0.664, 5.931, 19.671], [8.167, 4.072, 14.362], [3.535, 5.932, 23.306], [1.819, 4.087, 17.856], [1.092, 5.932, 23.35], [3.224, 4.161, 19.26], [-0.626, 9.431, 19.662], [7.024, 4.227, 17.726], [3.537, 9.433, 23.3], [4.898, 5.928, 21.827], [3.342, 1.85, 12.926], [4.318, 4.344, 15.333], [9.585, 0.972, 15.804], [7.245, 7.282, 17.268], [0.432, 2.104, 15.852], [7.674, 1.721, 16.295], [4.428, 8.356, 14.808], [6.165, 9.509, 16.166], [-0.588, 7.669, 17.746], [6.353, 7.612, 15.744], [9.304, 3.263, 12.262], [5.679, 9.482, 18.077], [4.79, 10.187, 15.118], [9.658, 1.459, 12.321], [0.359, 4.72, 13.795], [1.188, 5.7, 16.097], [5.488, 2.958, 15.579], [9.529, 8.924, 13.121], [2.247, 1.788, 14.46], [0.694, 0.732, 13.48], [0.6, 9.428, 13.976], [-0.654, 4.169, 17.786], [7.77, 7.508, 14.592]]}, "run_times": ["melt and quench of 2 cells with the learned potential PET-MAD, 64 runs (167 atoms): 2,525 to 5,817 s each on 4 vCPUs (AMD EPYC, Intel Xeon).", "r²SCAN relaxation, 128 runs (167 atoms): 104 to 1,191 s each on 16 vCPUs (AMD EPYC, Intel Xeon).", "HSE06 single point, 4 runs (167 atoms): 773 to 1,158 s each on 16 vCPUs (Intel Xeon)."]}